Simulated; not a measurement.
{"formula": "Sn3S", "space_group": "Pmm2", "property": "orbital make-up of the electronic states", "method": {"name": "r²SCAN+rVV10, with Löwdin's projections of the states", "program": "our DFT code", "known_error": "In our tests on 61 crystals, our DFT code and VASP agreed within 0.05 eV on a centre and 1 point on a share nine times in ten, but another choice of orbitals often changes a share by 10 to 60% of itself, and typically moves a centre by 0.1 eV, or by 0.3 for an early metal's d and 0.7 for a metal's p."}, "notes": ["Our DFT code projects the states on free atoms' orbitals, made orthogonal by Löwdin's method, and our own script averages over energy, so counts and shares are approximate.", "A shell's centre is the mean energy of the middle 80% of its filled states, over all its element's atoms, and its marks are the means around their 10% and 90% points. Its count includes its share of the bonds, so a formally empty shell has one too.", "Energies are from the Fermi level, and states are counted down to −17 eV. A shell may have gaps between its marks, so its centre is a mean and needn't be a level. Weight in a distant band can pull a mark far out, and the centre too.", "Densities of states are of both spins, and are converged to about 5%, except beside narrow peaks and in dips. Those at the Fermi level are averaged over about 0.1 eV, so beside a steep edge they take in its tail.", "The rest of the states lies in shells that aren't named, such as most elements' outer s, or in no orbital, as between the atoms.", "These states are calculated without spin–orbit coupling, which would split Sn 5p."], "structure": {"cell": {"a": 4.168, "b": 5.879, "c": 4.324}, "sites": [["Sn", "1a", 0, 0, 0], ["Sn", "1b", 0, 0.5, 0.111], ["Sn", "1c", 0.5, 0, 0.5132], ["S", "1d", 0.5, 0.5, 0.4954]], "relaxed_in": "r²SCAN+rVV10", "starting_structure": "a calculated one from the Alexandria database"}, "values": {"filled_shells": {"Sn 5s": {"electrons_per_atom": 1.6, "centre_eV": -7.11, "lower_mark_eV": -10.0, "upper_mark_eV": -2.2}, "Sn 5p": {"electrons_per_atom": 2.3, "centre_eV": -3.69, "lower_mark_eV": null, "upper_mark_eV": -0.8}, "S 3p": {"electrons_per_atom": 4.6, "centre_eV": -3.86, "lower_mark_eV": -6.8, "upper_mark_eV": -2.0}}, "states_at_the_fermi_level_per_eV_per_atom": 0.34, "mean_states_per_eV_per_atom_in_ranges_from_the_fermi_level": {"−1.5 to 0 eV": 0.32, "−0.3 to 0 eV": 0.32, "0 to 0.3 eV": 0.38, "0 to 1.5 eV": 0.39}, "shares_at_the_fermi_level_percent": {"Sn 5p": 69, "Sn 5s": 18, "S 3p": 8, "the rest": 5}, "states_at_the_fermi_level_per_eV_per_atom_of_its_element": {"Sn 5s": 0.081, "Sn 5p": 0.31, "S 3p": 0.11}}, "ground_state": {"method": "r²SCAN+rVV10", "program": "our DFT code", "energy_above_hull_meV_per_atom": 107, "magnetic_order": "none"}, "notes_on_the_results": {"notes": ["Part of Sn 5p lies far down, among the s bands, which pull its lower mark down to −9.3 eV, so that isn't given as a value.", "Within 1.5 eV of the Fermi level the density of states, per eV and atom and averaged over about 0.1 eV, is highest (0.49) at +0.65 eV. Within 1.5 eV of the Fermi level it is lowest (0.29) at −0.55 eV."]}, "run_times": {"this_property": ["Our DFT code, r²SCAN+rVV10 single point with density of states (4 atoms, 432 k-points, 2,640-point k-mesh for the density of states): 15 s on 16 vCPUs (AMD EPYC)."]}}